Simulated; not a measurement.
{"formula": "Sc2AuAl3", "space_group": "R-3m", "property": "magnetic moments under pressure", "method": {"name": "r²SCAN, from cells of slightly less and more volume with the shape and atoms relaxed, at 0 K", "program": "dft", "known_error": "In our tests of r²SCAN on three strongly magnetic metals, the net moment's fall with pressure was within 12% of the measured one in two of them, but three times too small in YFe₂, and in 29 crystals whose d ln m/d ln V was 1 or more, another meta-GGA found no magnetic order in half, and typically differed by a factor of two in the rest."}, "notes": ["The values leave out spin–orbit coupling."], "caution": "The crystal's structure or ground state is in some doubt; see the notes after the results.", "values": {"log_moment_slope_with_log_volume": 0.53, "hydrostatic_bulk_modulus_GPa": 107}, "structure": {"cell": {"a": 5.366, "c": 12.899}, "sites": [["Sc", "6c", 0, 0, 0.3758], ["Au", "3a", 0, 0, 0], ["Al", "9d", 0.5, 0, 0.5]], "relaxed_in": "r²SCAN", "starting_structure": "a calculated one from the Alexandria database"}, "ground_state": {"method": "r²SCAN", "program": "dft", "energy_above_hull_meV_per_atom": 19, "magnetic_order": "ferromagnetic", "kind_of_order_is_decided_in_this_method": false}, "notes_on_the_results": {"notes": ["With 2% less and more volume (steps of 0.02 in ln V), and the shape and atoms relaxed, in the same magnetic order, the pressure changes by +2.24 and −2.05 GPa, which is a bulk modulus of 107 GPa. Each 1% of volume changes a by 0.36% and c by 0.29%.", "The integral of the spin density's size, which is 0.09 μB per atom, changes by −0.85% when squeezed and by +1.26% when stretched, so d ln m/d ln V is 0.53. The net moment changes by 0.000 and +0.002 μB per formula unit.", "The remaining notes are on the crystal's structure and ground state.", "The magnetic order is undecided, since the lowest states are too close to rank with confidence. DFT often gives a metal weak moments that the real one lacks, so this one's may not be real."]}, "run_times": {"this_property": ["r²SCAN relaxation in a fixed cell, 5 runs (12 atoms, 500 k-points, spin-polarised): from 13 s (1 step) to 28 s (3 steps) on 16 vCPUs (AMD EPYC), summing to 1.7 min."]}}